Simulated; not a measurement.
{"formula": "La2Pt4Ga3Ge", "space_group": "P-4m2", "property": "optical response and colour of a metal", "method": {"name": "r²SCAN", "program": "dft", "known_error": "In our tests on 21 metals, its reflectance near 633 nm missed the measured one by 4 percentage points in the median, but by 19 to 28 in copper, TiN and AuAl₂, and in an earlier test by 38 in VN."}, "notes": ["The spectrum is that of independent particles, without local fields or spin–orbit coupling. The free electrons' damping isn't calculated, but taken as 0.1 eV. The transitions between bands are smeared by 0.1 eV, and their lifetimes, which would smooth peaks and dips, are left out.", "A reflectance is a flat surface's at normal incidence, and the colour is that of its mirror reflection in daylight. They and ε are means over polarisations. The film is free-standing and has that mean ε, and the sunlight is AM1.5G. The sphere is far smaller than the wavelength, and a value for a range is a mean over photon energy.", "r²SCAN misplaces the f levels of La, so the transitions from or to them are unreliable.", "The lowest plasmon is taken as the first energy at which ε₁ rises through zero with an ε₂ under 2, or under 5 if that zero is sharp. The strongest peak of energy loss can lie far higher. Over 8 eV ε₁ often grazes zero, so the plasmon can be many eV wide, and another zero could have counted. Its energy hasn't been tested against measurement."], "structure": {"cell": {"a": 4.39, "c": 10.123}, "sites": [["La", "2g", 0, 0.5, 0.2546], ["Pt", "1a", 0, 0, 0], ["Pt", "1b", 0.5, 0.5, 0], ["Pt", "2g", 0, 0.5, 0.6261], ["Ga", "1c", 0.5, 0.5, 0.5], ["Ga", "2g", 0, 0.5, 0.8731], ["Ge", "1d", 0, 0, 0.5]], "relaxed_in": "r²SCAN", "starting_structure": "a calculated one from the Alexandria database"}, "values": {"unscreened_plasma_energy_of_free_electrons_eV": 4.25, "least_unscreened_plasma_energy_over_polarisations_eV": 2.57, "polarisation_of_plasmon_and_onset": "across c", "lowest_plasmon_eV": 13.21, "interband_onset_eV": null, "reflectance_percent": {"450 nm": 47, "550 nm": 48, "633 nm": 58, "650 nm": 60}, "permittivity_at_633_nm": {"ε1": -6.0, "ε2": 12}, "interband_ε2": {"0.5 eV": 72, "0.75 eV": 60, "1 eV": 41, "1.25 eV": 31, "1.5 eV": 20, "2 eV": 12, "3 eV": 7.8, "5 eV": 8.1}, "plasmonic_quality_−ε1/ε2_at_633_nm": 0.48, "colour_CIELAB": {"L*": 76, "a*": 6, "b*": 3, "C*": 7}, "sunlight_absorbed_by_an_opaque_piece_percent": 38, "daylight_through_a_10_nm_film_percent": 36, "width_of_hyperbolic_range_eV": 0.0, "absorption_of_a_small_sphere_in_water_um2_per_um3": {"400 to 700 nm": 23, "700 to 1350 nm": 5.2}, "mean_interband_ε2_from_800_to_2500_nm": 42}, "ground_state": {"method": "r²SCAN", "program": "dft", "energy_above_hull_meV_per_atom": 0, "magnetic_order": "none"}, "notes_on_the_results": {"notes": ["The free electrons' plasma energy is 4.25 eV (4.9 across c and 2.6 along c). The plasmon is given for light polarised across c, where the crystal conducts best. That polarisation's ε₁ first rises through zero at 3.26 eV, but with an ε₂ of 7.6 that is too damped to count as a plasmon. The lowest zero that is sharp, or has little loss, is the plasmon at 13.21 eV.", "Up to 8 eV, the mean ε₂ of the transitions between bands has a local peak of 9.3 at 4.6 eV. For light polarised across c, the ε₂ of the transitions between bands is already over 1 at 0.3 eV, the lowest energy that is looked at, so no onset is given. A clear window, in which it stays under 1 just above the plasmon, is looked for only where the plasmon lies under 5 eV.", "At 633 nm, by axis, ε is −4.5 + 13i across c and −9.1 + 11i along c. Depending on the polarisation, it reflects 55% across c and 65% along c, a contrast of 10 points.", "The absorption of a small sphere of it in water has no strong, clear peak between 0.5 and 5 eV, but rises to 57 μm² per μm³ by 5 eV. The sphere's plasmon needs ε₁ near −3.5 and a small ε₂.", "From 5.38 eV to 6.64 eV, ε₁ is negative for one polarisation and positive for another, and that is the widest of several such stretches. But to count as hyperbolic it has to be larger in size than ε₂ in both, and no such range is 0.05 eV wide. Within that stretch it comes nearest at 6.08 eV, where ε is 1.1 + 6.4i across c and −2.0 + 6.4i along c."]}, "run_times": {"this_property": ["r²SCAN single point with independent-particle optics (10 atoms, 294 k-points, 147-point k-mesh for the optics, 179 bands, k·p interpolation between the k-points): 2.0 min on 4 vCPUs (AMD EPYC)."]}}